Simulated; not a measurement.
{"formula": "Rb2RuBr6", "space_group": "Fm-3m", "property": "magnetic ordering temperature, exchange couplings and magnons", "method": {"name": "r²SCAN+rVV10 fit to collinear orders' energies, with a classical Monte Carlo", "program": "The DFT code and UppASD 6.0.2", "known_error": "On insulators in our tests, it came within a quarter of the measured ordering temperature for 8 of 17, and was mostly too high."}, "notes": ["These values belong to the calculated collinear order, which may well not be the real one, and another order would have others.", "The couplings are from the energies of collinear orders, with the relaxed crystal held. 8 runs were made, in cells of up to 36 atoms. The k-meshes have 16 to 36 points. The order's distortion, which is averaged out of the structure, is left out of these runs too. It lowers the calculated order, so the model can understate that order's stability and its ordering temperature.", "The Curie–Weiss temperature is much rougher than an ordering temperature, and can have the wrong sign where couplings compete.", "With the same couplings, quantum spins S would have mean-field and Curie–Weiss temperatures (S + 1)/S times as large as these classical ones.", "The remaining notes are on the crystal's structure and ground state.", "Without a U, the gap in r²SCAN+rVV10 of a compound with moments on an open d shell can be several times too narrow.", "r²SCAN+rVV10 can choose the wrong magnetic order, or give one to a crystal that really has none."], "caution": "Some of these results are doubtful; see the notes after them.", "structure": {"cell": {"a": 10.33}, "sites": [["Rb", "8c", 0.25, 0.25, 0.25], ["Ru", "4a", 0, 0, 0], ["Br", "24e", 0.2412, 0, 0]], "relaxed_in": "r²SCAN+rVV10", "starting_structure": "a calculated one, made by putting other elements into a structure from the Materials Project or the Crystallography Open Database and relaxing it with the learned potential PET-OMat"}, "values": {"curie_temperature_K": null}, "ground_state": {"method": "r²SCAN+rVV10", "program": "dft", "energy_above_hull_meV_per_atom": 0, "magnetic_order": "ferromagnetic", "kind_of_order_is_decided_in_this_method": false}, "notes_on_the_results": {"notes": ["Those differ slightly, which adds to the error of any difference between the runs, and can by itself fail a check.", "The fit is too poor for any of the figures below to be given as a value. Such a misfit comes from couplings of more than two spins, from orbitals that are filled differently in different orders, or from longer couplings than could be fitted.", "They are fitted to E = −Σ J e·e over pairs of unit vectors, so a positive J favours parallel spins. There is 1 coupling, out to 7.3 Å, which takes in those of longer bonds. The fit misses the energies by 31 meV per spin, where those energies span 70 meV per spin. The spins are Ru 2.0 μB, by the orders' net moments.", "The chief couplings in meV, each with the first atom's number of such neighbours: Ru–Ru +1.08 (12 at 7.30 Å).", "All of one atom's couplings add up to: Ru +13.0 meV.", "In the model this order is stable against every small turn, so no spiral, canting or other order lies lower.", "In a classical Monte Carlo (UppASD) it orders at 40 K, against 50 K in mean field. The Curie–Weiss temperature is +50 K for these classical spins.", "Magnons, by UppASD's linear spin-wave theory without anisotropy: their band is 17 meV wide, and the stiffness D of ħω = Dq² is 115 meV Å². That is an exchange stiffness A of 0.34 pJ/m.", "The remaining notes are on the crystal's structure and ground state.", "The magnetic order is undecided, since the lowest states are too close to rank with confidence.", "A distortion to a lower symmetry strains the crystal by up to 0.4%, which is averaged out in the structure that is given.", "The ground state leaves out spin–orbit coupling, which is strong on Ru, and can change or remove the moments, and with them the order and any gap."]}, "run_times": {"this_property": ["r²SCAN+rVV10 single point, 3 runs (18 atoms, spin-polarised): from 24 s (36 k-points) to 36 s (32 k-points) on 4 vCPUs (Intel Xeon), summing to 94 s.", "r²SCAN+rVV10 single point, 3 runs (36 atoms, 16 k-points, spin-polarised): 19 to 22 s each on 16 vCPUs, summing to 63 s.", "r²SCAN+rVV10 single point (18 atoms, 32 k-points, spin-polarised): 85 s on 4 vCPUs (Intel Xeon).", "r²SCAN+rVV10 single point (36 atoms, 16 k-points, spin-polarised): 56 s on 16 vCPUs (Intel Xeon).", "UppASD, classical Heisenberg Monte Carlo temperature scan with the model's ground state and spin waves (1 spin and 6 couplings per cell, supercells of some thousands of spins): 25 s on 16 vCPUs (AMD EPYC).", "Together these used 50 vCPU-minutes."]}}